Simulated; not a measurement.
{"formula": "Mo2Sb2O11", "space_group": "R-3m", "property": "relaxed structure and formation energy", "method": {"name": "r²SCAN+rVV10", "program": "dft", "known_error": "On layered crystals in our tests, it missed measured formation enthalpies by 0.08 eV per atom and volumes by 1.9% on average. Its competing phases and elements may have used any of our builds. Put on one zero, their energies agreed within 0.13 meV per atom in nine of ten, but about one magnetic run in fifty ended in another state."}, "notes": ["The values with spin–orbit coupling rest on a further run, with no atom moved. All the others leave it out.", "The hull is built from a list of measured and predicted phases of these elements, in the same method. Most of those were relaxed by a learned potential and then loosely by DFT, which in a few left the potential's cell as it was.", "In our tests the cohesive energies of 22 transition metals missed by 0.4 eV per atom on average, and a compound carries its elements' errors in proportion.", "A label such as O1 counts that element's sites, in the structure's order.", "The formation energy is relative to bcc Mo, rhombohedral Sb and O₂ molecules.", "Our list of phases has no other structure of this formula, so none was compared.", "The gap in r²SCAN+rVV10 is typically 20 to 30% too narrow, by our tests."], "values": {"formation_energy_eV_per_atom": -1.744, "energy_above_hull_meV_per_atom": 69, "cohesive_energy_eV_per_atom": 5.01, "band_gap_eV": 2.81, "gap_is_direct": true, "least_direct_gap_eV": 2.81, "density_g_per_cm3": 4.52, "volume_Å3_per_atom": 14.98, "magnetic_order": "none", "formation_energy_with_spin_orbit_eV_per_atom": -1.738, "band_gap_with_spin_orbit_eV": 2.81, "least_direct_gap_with_spin_orbit_eV": 2.81, "dimensions_of_bonding": 2, "is_polar": false, "nearest_neighbours_Å": {"Mo–O": 1.7, "Sb–O": 1.89}, "neighbours": {"Mo": "4 O (1 at 1.70 and 3 at 1.78 Å) [MoO₄ tetrahedron]", "Sb": "6 O (3 at 1.89 and 3 at 2.01 Å) [SbO₆ octahedron, angles 84 to 96°]", "O1": "1 Mo at 1.70 Å", "O2": "2 Sb at 1.89 Å (180° apart)", "O3": "1 Mo at 1.78 Å and 1 Sb at 2.01 Å (Mo–O–Sb 159°)"}, "shortest_distances_of_other_pairs_Å": {"Mo–Sb": 3.73, "Sb–Sb": 3.78}, "lowest_mixture_of_other_formulas": [{"formula": "MoO3", "space_group": "P2_1/c", "share_of_atoms": 0.533, "formation_energy_eV_per_atom": -2.093, "structure_is_from": "the Materials Project"}, {"formula": "Sb2O5", "space_group": "C2/c", "share_of_atoms": 0.467, "formation_energy_eV_per_atom": -1.493}], "energy_above_that_mixture_meV_per_atom": 69}, "structure": {"cell": {"a": 5.604, "c": 24.797}, "sites": [["Mo", "6c", 0, 0, 0.3858], ["Sb", "6c", 0, 0, 0.1273], ["O", "6c", 0, 0, 0.3174], ["O", "9d", 0.5, 0, 0.5], ["O", "18h", 0.1592, 0.8408, 0.0756]], "relaxed_in": "r²SCAN+rVV10", "before_relaxation": {"source": "a calculated one from the Open Quantum Materials Database", "space_group": "R-3m", "cell": {"a": 5.642, "c": 24.44}, "sites": [["Mo", "6c", 0, 0, 0.3841], ["Sb", "6c", 0, 0, 0.1265], ["O", "6c", 0, 0, 0.3137], ["O", "9d", 0.5, 0, 0.5], ["O", "18h", 0.1584, 0.8416, 0.0737]]}}, "notes_on_the_results": {"notes": ["DFT reaches this structure both by itself and after a learned potential has taken the relaxation's first steps. No distortion of lower symmetry was looked for, except any that an order of spins or orbitals brings, so the crystal may be unstable against one.", "Through its 4 O, Mo shares corners with 3 Sb. Through its 6 O, Sb shares corners with 3 Mo and 3 Sb (Sb–O–Sb 180°).", "The strongest bonds, judged by their lengths, form layers, and the shortest contact between those is O–O at 3.17 Å.", "The MoO₃ in the mixture lies 22 meV per atom below a measured form, which is in space group Pnma (COD 9014987).", "No moments survive from a start with parallel spins.", "The band gap is direct, at the zone-boundary point k = (0, 0, 1.5). The conduction bands are as low at Γ, to within 0.01 eV. Here k is in the reciprocal axes of the conventional cell."]}, "run_times": {"relaxation_and_ground_state": ["The learned potential PET-MAD, first guess at the structure, which DFT may not use (15 atoms): 13 s on 4 vCPUs (Intel Xeon).", "r²SCAN+rVV10 single point, 3 runs (15 atoms): from 7 s (36 k-points) to 14 s (49 k-points, spin-polarised) on 4 vCPUs (AMD EPYC), summing to 35 s.", "r²SCAN+rVV10 relaxation, 3 runs (15 atoms): from 13 s (36 k-points, 5 steps) to 20 s (49 k-points, 9 steps) on 4 vCPUs (AMD EPYC), summing to 47 s.", "r²SCAN+rVV10 relaxation (15 atoms, 196 k-points, 2 steps): 7 s on 16 vCPUs (AMD EPYC).", "r²SCAN+rVV10 single point with band energies, 2 runs (15 atoms, 49 k-points): 8 s (bands at 8 k-points) and 12 s (bands at 35 k-points) on 4 vCPUs (AMD EPYC).", "r²SCAN+rVV10+SOC single point with band energies (15 atoms, 36 k-points, bands at 9 k-points): 9 s on 16 vCPUs (AMD EPYC).", "Together these used 12 vCPU-minutes."]}}